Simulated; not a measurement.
{"formula": "C3H7KN8O4", "space_group": "P-1", "property": "refractive index and optical absorption", "method": {"name": "r²SCAN+rVV10 by independent particles, moved to HSE06's gap, without excitons, local fields, phonons or spin–orbit coupling", "program": "dft", "known_error": "In our tests on 54 crystals with direct gaps over 1.2 eV, it missed the refractive index measured below the gap by 3% on average, while Abbe numbers were about a quarter too high, and absorption near the edge was often only half the measured."}, "notes": ["Local fields would lower the index and the absorption most for light polarised perpendicular to its layers. In our tests on four layered semiconductors, that index less the one within the layers was 0.2 to 0.6 too high, so a large birefringence may be half the real one, and a small one many times too small or of the wrong sign.", "Coordinates of k are in the reciprocal axes of the conventional cell.", "The remaining notes are on the crystal's structure and ground state.", "The gap in r²SCAN+rVV10 is typically 20 to 30% too narrow, by our tests."], "values": {"refractive_index_at_long_wavelengths": 1.69, "electronic_permittivity": 2.86, "refractive_index_at_589_nm": 1.73, "refractive_index_at_589_nm_by_polarisation": {"at 7° from a": 1.48, "at 31° from b": 1.76, "at 51° from c": 1.92}, "birefringence_at_long_wavelengths": 0.392, "birefringence_at_589_nm": 0.449, "abbe_number": 23, "onset_of_direct_absorption_at_1_per_μm_eV": 4.33, "onset_above_band_gap_eV": 0.04, "onset_of_direct_absorption_at_10_per_μm_eV": 4.38, "direct_absorption_at_589_nm_per_μm": 0, "efficiency_of_an_ideal_solar_cell_0.5_μm_thick_by_direct_absorption_percent": 0.0}, "structure": {"cell": {"a": 6.381, "b": 8.291, "c": 9.517, "alpha": 101.2, "beta": 108.54, "gamma": 93.87}, "sites": [["K", "2i", 0.2129, 0.1562, 0.2019], ["C", "2i", 0.1224, 0.5865, 0.3543], ["C", "2i", 0.2122, 0.8577, 0.4579], ["C", "2i", 0.2968, 0.0158, 0.5647], ["O", "2i", 0.1021, 0.4347, 0.3393], ["O", "2i", 0.2317, 0.9378, 0.9435], ["O", "2i", 0.2556, 0.3925, 0.0374], ["O", "2i", 0.4528, 0.7181, 0.1036], ["N", "2i", 0.0626, 0.6798, 0.2493], ["N", "2i", 0.1127, 0.8462, 0.3119], ["N", "2i", 0.2215, 0.7042, 0.4898], ["N", "2i", 0.3251, 0.666, 0.6302], ["N", "2i", 0.289, 0.1585, 0.5183], ["N", "2i", 0.3943, 0.0391, 0.7157], ["N", "2i", 0.3838, 0.2785, 0.6425], ["N", "2i", 0.4449, 0.2037, 0.7572], ["H", "2i", 0.037, 0.3608, 0.8638], ["H", "2i", 0.201, 0.6471, 0.6745], ["H", "2i", 0.3017, 0.9596, 0.8708], ["H", "2i", 0.3151, 0.8582, 0.9936], ["H", "2i", 0.3137, 0.5106, 0.0771], ["H", "2i", 0.3738, 0.5519, 0.6059], ["H", "2i", 0.3645, 0.3489, 0.992]], "relaxed_in": "r²SCAN+rVV10", "starting_structure": "a calculated one from the Materials Cloud three-dimensional crystals database, as copied in the data set Massive Atomic Diversity"}, "ground_state": {"method": "r²SCAN+rVV10", "program": "dft", "energy_above_hull_meV_per_atom": 278, "magnetic_order": "none"}, "notes_on_the_results": {"notes": ["Every transition is moved up by 0.93 eV, which makes the least direct gap 4.29 eV, as in HSE06. That is also its band gap.", "The transition across r²SCAN+rVV10's least direct gap, at the zone-boundary point k = (0, 0.5, −0.5), is forbidden or nearly so: its Kane energy 2|p|²/m is under 0.01 eV. The first transition at that point whose mean Kane energy is 1 eV or more lies 0.39 eV higher. But absorption is strong just above that gap, so the transition across the least direct gap doesn't describe the edge.", "Some polarisation reaches 1 per μm at 4.31 eV, and at 4.43 eV all of them do, a spread of 0.12 eV. The first polarisation lies at 37° from c and the last at 29° from b, 84° apart.", "Up to 11 eV, the mean ε₂, smoothed by 0.1 eV, has 5 peaks, of which the lowest in energy and the most prominent are 2.9 at 4.6 eV, 1.5 at 5.8 eV, 2.2 at 6.9 eV and 2.5 at 7.6 eV.", "The onsets share the error of HSE06's gap. In our tests on crystals other than halides to which it gave 4 to 6 eV, HSE06 missed 14 measured band gaps by 0.4 eV on average, nearly always too narrow, and 28 edges of absorption by as much, either way."]}, "run_times": {"this_property": ["HSE06 single point with band energies (46 atoms, 12 k-points, bands at 7 k-points): 27 s on 16 vCPUs (AMD EPYC).", "r²SCAN+rVV10 single point with independent-particle optics (46 atoms, 45 k-points, 204 bands, k·p interpolation between the k-points): 38 s on 16 vCPUs (AMD EPYC).", "r²SCAN+rVV10 single point with independent-particle optics (46 atoms, 45 k-points, 1 k-point for the optics, 65 empty bands): 36 s on 16 vCPUs (AMD EPYC).", "Together these used 27 vCPU-minutes."]}}